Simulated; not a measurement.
{"formula": "CoMn2O6", "space_group": "P-31m", "property": "orbital make-up of the electronic states", "method": {"name": "r²SCAN+U+rVV10 (U = 2.3 eV on Co and 1.7 eV on Mn), with Löwdin's projections of the states", "program": "our DFT code", "known_error": "In our tests on eleven compounds of Cr to Ni, VASP's U, which acts on other orbitals than our DFT code's, gave the d states 1 to 9 points more of the valence edge, in one made the lowest empty state another band's, and moved the d states' centre up by up to 0.4 eV and the anion's p down by up to 0.6 in the five where those were compared, while another choice of orbitals often changes a share by 10 to 60% of itself."}, "notes": ["Our DFT code projects the states on free atoms' orbitals, made orthogonal by Löwdin's method, and our own script averages over energy, so counts and shares are approximate.", "A shell's centre is the mean energy of the middle 80% of its filled states, over all its element's atoms, and its marks are the means around their 10% and 90% points. Its count includes its share of the bonds, so a formally empty shell has one too.", "What a shell has below the lowest energy that is counted, as in the 2s bands of N, O and F, is left out, so its count can be short.", "Energies are from the valence-band top, and states are counted down to −12 eV. A shell may have gaps between its marks, so its centre is a mean and needn't be a level. Weight in a distant band can pull a mark far out, and the centre too.", "The U lowers the filled states of the shell that it acts on and raises the empty ones, so these figures depend on its size.", "The shares of the highest filled and the lowest empty state are means over any states that are degenerate with them. Those within 0.3 eV can differ, since a flatter band nearby can outweigh that state.", "The rest of the states lies in shells that aren't named, such as most elements' outer s, or in no orbital, as between the atoms. Most metals' empty p shells aren't projected on, so their neighbours' counts and shares take in part of that weight.", "The remaining notes are on the crystal's structure and ground state.", "In our tests on oxides, the gap in r²SCAN with a U missed measured ones by 0.5 eV on average, and was about as often too wide as too narrow.", "r²SCAN+U+rVV10 can choose the wrong magnetic order, or give one to a crystal that really has none."], "caution": "The crystal's structure or ground state is in some doubt; see the notes after the results.", "structure": {"cell": {"a": 4.924, "c": 4.412}, "sites": [["Co", "1a", 0, 0, 0], ["Mn", "2c", "1/3", "2/3", 0], ["O", "6k", 0.3308, 0, 0.2141]], "relaxed_in": "r²SCAN+U+rVV10 (U = 2.3 eV on Co and 1.7 eV on Mn)", "starting_structure": "a calculated one from the Alexandria database"}, "values": {"filled_shells": {"Co 3d": {"electrons_per_atom": 6.9, "centre_eV": -3.66, "lower_mark_eV": -5.9, "upper_mark_eV": -1.0}, "Mn 3d": {"electrons_per_atom": 4.8, "centre_eV": -3.83, "lower_mark_eV": -6.1, "upper_mark_eV": -1.3}, "O 2p": {"electrons_per_atom": 4.8, "centre_eV": -2.92, "lower_mark_eV": -5.5, "upper_mark_eV": -0.7}}, "shares_within_0.3_eV_of_the_valence_band_top_percent": {"O 2p": 85, "Mn 3d": 9, "Co 3d": 5, "the rest": 2}, "shares_within_0.3_eV_of_the_conduction_band_bottom_percent": {"Co 3d": 54, "O 2p": 33, "Mn 3d": 9, "the rest": 4}, "shares_of_the_highest_filled_state_percent": {"O 2p": 93, "Mn 3d": 4, "Co 3d": 1, "the rest": 1}, "shares_of_the_lowest_empty_state_percent": {"O 2p": 42, "Co 3d": 37, "Mn 3d": 14, "the rest": 7}, "other_spins_edge_below_the_valence_band_top_eV": 0.13, "other_spins_edge_above_the_conduction_band_bottom_eV": 0.15, "top_and_bottom_have_opposite_spins": false}, "ground_state": {"method": "r²SCAN+U+rVV10", "program": "our DFT code", "energy_above_hull_meV_per_atom": 124, "magnetic_order": "ferromagnetic"}, "notes_on_the_results": {"notes": ["The remaining notes are on the crystal's structure and ground state.", "The electrons with a U may settle in several states, and this is the lowest that a search found in this cell."]}, "run_times": {"this_property": ["Our DFT code, r²SCAN+U+rVV10 single point with density of states (9 atoms, 6×6×6 k-mesh, 13×13×13 k-mesh for the density of states, spin-polarised): 15 s on 16 vCPUs (AMD EPYC)."]}}